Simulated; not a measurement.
{"formula": "VMnAl", "space_group": "P4/nmm", "property": "magnetocrystalline anisotropy and orbital moments", "method": {"name": "r²SCAN with spin–orbit coupling, in the projected form, by second variation, summed by tetrahedra", "program": "dft", "known_error": "On 20 ferromagnetic metals in our tests, given their measured structures and orders, it had the measured easy direction for 16 and the anisotropy constant within a factor of two for 10, but another order can reverse its sign. r²SCAN has no unique form for spins that can tilt. On 60 random magnets with small cells, in the DFT code but with smearing, older PAW data and coarser k-meshes, the spin–orbit part in its multicollinear form, which we trust less, differed from the projected form's by a median of 21%, and had the other sign for 6. In the projected form, second variation came within 10% of self-consistent runs for 56 of the 58 of those that had both."}, "notes": ["In the calculated order, spins are opposed in all of the Mn–V pairs at 2.56 Å and in all of the V–V pairs at 2.69 Å. The real crystal's pattern can be another.", "The anisotropy is for 0 K, and includes the dipolar energy. We haven't tested the orbital moments against measurements.", "The remaining notes are on the crystal's structure and ground state.", "r²SCAN can give a metal moments that are too large, or that the real one lacks, and can choose the wrong order.", "r²SCAN's large moments on V made several metals' volumes over 5% too large in our tests."], "structure": {"origin_choice": 2, "cell": {"a": 3.096, "c": 8.715}, "sites": [["V", "2c", 0.25, 0.25, 0.0892], ["Mn", "2c", 0.25, 0.25, 0.7589], ["Al", "2c", 0.25, 0.25, 0.4068]], "relaxed_in": "r²SCAN", "starting_structure": "a calculated one from the Open Quantum Materials Database"}, "values": {"anisotropy_constant_MJ_per_m3": 0.071, "anisotropy_energy_meV_per_magnetic_atom": 0.0092, "easy_axis": "c", "direction_is_clear_of_the_k_point_error": false, "orbital_moments_μB": {"spins along c": {"V": -0.024, "Mn": 0.014}, "spins along a": {"V": -0.02, "Mn": 0.012}}}, "ground_state": {"method": "r²SCAN", "program": "dft", "energy_above_hull_meV_per_atom": null, "magnetic_order": "antiferromagnetic"}, "notes_on_the_results": {"notes": ["Spin–orbit coupling is added to the collinear state by second variation. In r²SCAN the spin moments within atomic spheres are V ±1.58, Mn ±2.96, Al ±0.05 μB. The magnetic atoms are taken to be those of V and Mn.", "The easy axis comes out as c. Spins at right angles to it, along a, cost 0.0092 meV per magnetic atom more, so K = 0.071 MJ/m³, to within about 0.090 from the k-points and how they are summed. K is too near its error, so which direction is easier isn't settled.", "In meV per magnetic atom, the energy along a less that along c is made of +0.0260 from spin–orbit coupling in second variation with smearing, +0.0002 from removing the smearing and −0.0170 from the dipolar fields between the atoms (without a sample's shape). Half the change in each element's spin–orbit energy is V +0.0122, Mn +0.0157, Al −0.0020. That splits what two elements cause together equally between them, and would add up to the first part if second order were exact.", "Orbital moments are means over a site's atoms, projected on orthogonalised (Löwdin) atomic orbitals, in second variation, and positive where parallel to the atom's spin.", "The dipolar part is summed over the spin density of the run without spin–orbit coupling. It leaves out each atom's field on itself, taking an atom to be all the points that lie nearest to it. With touching spheres as the atoms, it would be −0.0163 meV per magnetic atom, in place of −0.0170.", "In its projected form, r²SCAN sees the spin density only along the direction that is being tested, so a tilt of the spins away from that direction has no exchange field.", "The finest k-mesh has 11,664 points. The directions' energies are summed on it by tetrahedra, which have no smearing but converge more slowly with the k-mesh. The density, the spin and orbital moments and the elements' shares have a Gaussian smearing of 0.1 eV. The PAW data and the cutoff, of 528 eV, are the defaults of the DFT code.", "The remaining notes are on the crystal's structure and ground state.", "The energy above the hull isn't given."]}, "run_times": {"this_property": ["r²SCAN single point (6 atoms, 432 k-points, spin-polarised): 17 s on 4 vCPUs (Intel Xeon).", "NumPy and SciPy, dipolar sum over the spin density: 3 s on 4 vCPUs (Intel Xeon).", "r²SCAN single point with force-theorem magnetic anisotropy, continued from the converged state, 2 runs (6 atoms, 432 k-points, spin-polarised): 2.1 min (3,456-point k-mesh for the non-self-consistent bands) and 4.3 min (11,664-point k-mesh for the non-self-consistent bands) on 4 vCPUs (Intel Xeon).", "Together these used 27 vCPU-minutes."]}}